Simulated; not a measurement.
{"formula": "LiInTe2", "space_group": "I-42d", "property": "relaxed structure and ground state", "method": {"name": "vdW-DF2", "program": "VASP 6.6.1", "in_general": "The crystal is relaxed with density functional theory in VASP, a plane-wave PAW code, using vdW-DF2, a nonlocal van der Waals functional, with spin. DFT starts from a learned potential's guess (PET-MAD or PET-OMat) where that lies near the starting structure, and from the starting structure too where the guess goes far. A few collinear magnetic orders are tried wherever a moment survives, and the relaxation keeps the starting symmetry unless such an order lowers it. All this is at 0 K, for perfectly ordered crystals, without zero-point energy, spin–orbit coupling or a Hubbard U. VASP gives the energies, forces and stresses, and our own optimiser moves the atoms and the cell, with the stress corrected for the finite cutoff.", "caveats": ["Spin–orbit coupling, which is left out, may narrow this gap. In our tests on 257 tellurides, pooled over methods from PBE and r²SCAN to hybrids and G₀W₀, it took 0.2 eV off the gap in the median, and up to 0.6."]}, "values": {"volume_Å3_per_atom": 36.21, "density_g_per_cm3": 4.32, "formation_energy_eV_per_atom": -0.692, "band_gap_eV": 1.0, "least_direct_gap_eV": 1.0, "magnetic_order": "none"}, "structure": {"cell": {"a": 6.63, "c": 13.18}, "sites": [["Li", "4a", 0, 0, 0], ["In", "4b", 0, 0, 0.5], ["Te", "8d", 0.2361, 0.25, 0.125]], "relaxed_in": "vdW-DF2", "starting_structure": "a calculated one from the Materials Project", "before_relaxation": {"space_group": "I-42d", "cell": {"a": 6.487, "c": 12.648}, "sites": [["Li", "4a", 0, 0, 0], ["In", "4b", 0, 0, 0.5], ["Te", "8d", 0.2435, 0.25, 0.125]]}}, "notes_on_the_results": {"notes": ["Relaxed LiInTe₂: space group I-42d, 8 atoms in the primitive cell, 36.21 Å³ per atom, 4.32 g/cm³", "Neighbours: Li has 4 Te at 2.81 Å [LiTe₄ tetrahedron]. In has 4 Te at 2.92 Å [InTe₄ tetrahedron]. Te has 2 Li at 2.81 Å and 2 In at 2.92 Å.", "Formation energy: −0.692 eV per atom, from bcc Li (space group Im-3m), tetragonal In (space group I4/mmm) and trigonal Te (space group P3_121).", "Magnetism: no moments survive from a start with parallel spins.", "Band gap (vdW-DF2): 1.00 eV, direct, at Γ. Spin–orbit coupling, which is left out, may narrow this gap. In our tests on 257 tellurides, pooled over methods from PBE and r²SCAN to hybrids and G₀W₀, it took 0.2 eV off the gap in the median, and up to 0.6."]}, "run_times": {"this_calculation": ["VASP, vdW-DF2 single point (8 atoms, 16 k-points, spin-polarised, light settings): 32 s on 16 vCPUs (AMD EPYC).", "The learned potential PET-OMat, finite-difference Hessian to precondition DFT's relaxation, 3 runs (8 atoms): 7 to 9 s each on 4 vCPUs (Intel Xeon), summing to 23 s.", "VASP, vdW-DF2 relaxation, 3 runs (8 atoms): from 1.9 min (32 k-points, 4 steps) to 2.3 min (75 k-points, 3 steps) on 16 vCPUs, summing to 6.2 min.", "VASP, vdW-DF2 single point with band energies (8 atoms, 75 k-points, bands at 64 k-points): 1.8 min on 16 vCPUs (Intel Xeon).", "Together these used 2.3 vCPU-hours."]}}